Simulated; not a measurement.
{"formula": "Ba2FeRuO6", "space_group": "Fm-3m", "property": "lattice thermal conductivity", "of": {"temperature_K": 300}, "method": {"name": "the phonons' Boltzmann equation with three-phonon, four-phonon and isotope scattering but none by spins, and wave-like tunnelling between branches, on forces from r²SCAN+U", "program": "The DFT code, phono3py 4.13 and FourPhonon 1.3, with our own scripts for the force constants", "known_error": "In our test of r²SCAN near 300 K on 44 crystals that are bonded in three dimensions, it lay typically 13% above single crystals' measured values and 50% above polycrystals', and one in ten was off by a factor of 2. None of those was a metal or a magnet, or held hydrogen."}, "notes": ["Fe and Ru are ordered here on sites with like surroundings, over which a real sample may mix them at random. The conductivity is the ordered model's. Scattering by disorder is left out, so the disordered alloy's may be several times lower, above all where it mixes unlike masses.", "The conductivity is a mean over directions, for the perfect lattice as it is at 0 K, whether or not that survives to this temperature.", "The force constants were fitted to the forces in 26 randomly displaced supercells, with Born charges found by perturbation theory with PBEsol+U, on the crystal as relaxed in that, with a U of 3.5 eV on Fe and 3.5 eV on Ru.", "The strongest bonds set the cubic forces' share, which says little of a loosely held atom.", "The carriers' medians are weighted by the heat that each mode carries, and that of the free path needn't be the product of the other two. These medians follow whichever modes still carry the heat, so more scattering can raise them.", "Branches are counted from the lowest at each wavevector.", "The phonons' mesh has 729 wavevectors, and a listed mode's share of the heat is that of all its equivalent wavevectors together. The modes nearest Γ also stand for the longer waves that the mesh misses, so their shares, and those of the lowest frequencies, depend on the mesh.", "Tunnelling between branches is in the conductivity, and is left out of the shares of the heat and of the medians.", "The heat capacity and the diffusivity too are the vibrations' alone.", "Wavevectors q are in the reciprocal axes of the conventional cell.", "The remaining notes are on the crystal's structure and ground state.", "r²SCAN+U can choose the wrong magnetic order, or give one to a crystal that really has none."], "caution": "The crystal's structure or ground state is in some doubt; see the notes after the results.", "values": {"conductivity_W_per_m_K": 5.8, "isotopically_pure_conductivity_W_per_m_K": 5.8, "conductivity_in_100_nm_grains_W_per_m_K": 4.3, "frequency_below_which_heat_is_carried_in_100_nm_grains_cm-1": {"50%": 104, "90%": 276}, "percent_of_heat_by_the_lowest_three_branches_in_100_nm_grains": 53, "lattice_thermal_diffusivity_mm2_per_s": 2.2, "isochoric_heat_capacity_MJ_per_m3_K": 2.65, "heat_carriers": {"median_free_path_nm": 14, "median_speed_km_per_s": 3.1, "median_lifetime_ps": 5.5, "percent_of_heat_capacity_that_carries_half_the_heat": 1.4}, "frequency_below_which_heat_is_carried_cm-1": {"50%": 81, "90%": 254}, "percent_of_heat_by_frequency_cm-1": {"0 to 50": 17, "50 to 100": 44, "100 to 150": 8, "150 to 200": 15, "200 to 250": 6, "250 to 300": 4, "300 to 350": 2, "over 350": 4}, "percent_of_heat_by_branch": {"1": 17, "2": 25, "3": 22, "4": 1, "5": 1, "6": 2, "7 to 30": 31}, "modes_that_carry_the_most_heat": [{"branch": 3, "at": "q = (1/9, 1/9, 1/9)", "equivalent_wavevectors": 8, "frequency_cm-1": 53, "speed_km_per_s": 6.3, "lifetime_ps": 20, "percent_of_heat": 9.4}, {"branch": 1, "at": "q = (2/9, 0, 0)", "equivalent_wavevectors": 6, "frequency_cm-1": 36, "speed_km_per_s": 3.7, "lifetime_ps": 51, "percent_of_heat": 5.9}, {"branch": 2, "at": "q = (2/9, 0, 0)", "equivalent_wavevectors": 6, "frequency_cm-1": 36, "speed_km_per_s": 3.7, "lifetime_ps": 51, "percent_of_heat": 5.9}, {"branch": 2, "at": "q = (2/9, 2/9, 0)", "equivalent_wavevectors": 12, "frequency_cm-1": 50, "speed_km_per_s": 3.5, "lifetime_ps": 24, "percent_of_heat": 4.1}, {"branch": 3, "at": "q = (2/9, 2/9, 0)", "equivalent_wavevectors": 12, "frequency_cm-1": 81, "speed_km_per_s": 5.3, "lifetime_ps": 9.8, "percent_of_heat": 3.7}, {"branch": 3, "at": "q = (1/3, 1/9, 1/9)", "equivalent_wavevectors": 24, "frequency_cm-1": 91, "speed_km_per_s": 4.8, "lifetime_ps": 5.8, "percent_of_heat": 3.2}, {"branch": 2, "at": "q = (1/3, 1/9, 1/9)", "equivalent_wavevectors": 24, "frequency_cm-1": 56, "speed_km_per_s": 3.2, "lifetime_ps": 11, "percent_of_heat": 2.7}, {"branch": 2, "at": "q = (1/9, 1/9, 1/9)", "equivalent_wavevectors": 8, "frequency_cm-1": 28, "speed_km_per_s": 3.4, "lifetime_ps": 16, "percent_of_heat": 2.2}], "heat_capacity_weighted_anharmonic_linewidth_percent_of_frequency": 2.7, "cubic_forces_at_classical_thermal_displacements_percent_of_harmonic": 17, "four_phonon_percent_of_heat_carrying_phonons_scattering": 7, "tunnelling_percent_of_conductivity": 7}, "structure": {"cell": {"a": 8.026}, "sites": [["Ba", "8c", 0.25, 0.25, 0.25], ["Fe", "4a", 0, 0, 0], ["Ru", "4b", 0.5, 0.5, 0.5], ["O", "24e", 0.2544, 0, 0]], "relaxed_in": "r²SCAN+U (U = 2.5 eV on Fe)", "starting_structure": "a calculated one from the Alexandria database"}, "ground_state": {"method": "r²SCAN+U", "program": "dft", "energy_above_hull_meV_per_atom": 0, "magnetic_order": "antiferromagnetic"}, "notes_on_the_results": {"notes": ["The forces are those of the antiferromagnetic state that was calculated, at 0 K. Its spins then have less symmetry than the crystal, so the fit averages the force constants over their domains, and misses the harmonic forces by 3.9%. Heat that the spins carry is left out, and so is their scattering of phonons. That scattering would lower the lattice's part, above all where the spins are disordered. In our test at 300 K, MnF₂, MnO and MnTe, and NiO and Fe₂O₃ with a U, came out at 0.7 to 1.4 times their measured conductivities, but Cr₂O₃ at 3.4 times.", "The conductivity would be 7% higher without four-phonon scattering, and 1% higher in the relaxation-time approximation.", "Our own correction for the longest sound waves, which phono3py's mesh samples poorly, gives 12% of the conductivity.", "The grains' walls are taken to scatter every phonon. The conductivity in grains includes 0.40 W/(m K) of tunnelling, which was calculated again with the walls' scattering added to the modes' widths.", "Tunnelling isn't calculated again for the mean values without four-phonon scattering and with one isotope of each element, but is held at 0.40 W/(m K).", "By the fitted force constants, the lowest optical mode at Γ is 130 cm⁻¹, with 100% of its kinetic energy on Ba; and the lowest mode of the waves that double the cell, at L, is 97 cm⁻¹, moving the atoms mostly across the wavevector, with 77% of its kinetic energy on Ba and 14% on Ru. A mode can be low because its atoms are heavy, so these shares needn't show which atom is held most loosely.", "A separate calculation of its harmonic spectrum, by frozen waves, found no imaginary mode at its own wavevectors.", "The remaining notes are on the crystal's structure and ground state.", "In its magnetic order, a distortion shifts atoms by up to 0.05 Å, which is averaged out in the structure that is given.", "The crystal has moments on Ru, which has no U, and in our tests on such compounds the gap in r²SCAN+U was typically a third of HSE06's.", "The ground state leaves out spin–orbit coupling, which is strong on Ru, and can change or remove the moments, and with them the order and any gap."]}, "run_times": {"this_property": ["Drawing of randomly displaced supercells: 2 s on 4 vCPUs (AMD EPYC).", "r²SCAN+U single point, 30 runs (spin-polarised): from 16 s (60 atoms, 2×2×2 k-mesh) to 88 s (100 atoms, 12 k-points) on 16 vCPUs (AMD EPYC), summing to 19 min.", "PBEsol+U single point, 2 runs (20 atoms, spin-polarised): 13 s (32 k-points) and 37 s (196 k-points) on 4 vCPUs (AMD EPYC).", "PBEsol+U relaxation (20 atoms, 32 k-points, spin-polarised, 6 steps): 22 s on 4 vCPUs (AMD EPYC).", "PBEsol+U single point with band energies, 2 runs (20 atoms, 196 k-points, spin-polarised): 22 s (bands at 47 k-points) and 25 s (bands at 39 k-points) on 16 vCPUs (AMD EPYC).", "PBEsol+U DFPT permittivity and Born charges with their ground state (20 atoms, 108 k-points, further k-points of its own for the field's response, spin-polarised): 62 s on 16 vCPUs (AMD EPYC).", "phono3py and FourPhonon, phonon Boltzmann transport with three-phonon scattering and randomly sampled four-phonon processes, after a fit of force constants to given forces (10 atoms, 729 three-phonon q-points): 43 s on 16 vCPUs (Intel Xeon).", "Together these used 5.9 vCPU-hours."]}}